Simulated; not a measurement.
{"formula": "La4Ni2Ga5", "space_group": "P2/m", "property": "optical response and colour of a metal", "method": {"name": "r²SCAN", "program": "dft", "known_error": "In our tests on 21 metals, its reflectance near 633 nm missed the measured one by 4 percentage points in the median, but by 19 to 28 in copper, TiN and AuAl₂, and in an earlier test by 38 in VN."}, "notes": ["The spectrum is that of independent particles, without local fields or spin–orbit coupling. The free electrons' damping isn't calculated, but taken as 0.1 eV. The transitions between bands are smeared by 0.1 eV, and their lifetimes, which would smooth peaks and dips, are left out.", "A reflectance is a flat surface's at normal incidence, and the colour is that of its mirror reflection in daylight. They and ε are means over polarisations. The film is free-standing and has that mean ε, and the sunlight is AM1.5G. The sphere is far smaller than the wavelength, and a value for a range is a mean over photon energy.", "r²SCAN misplaces the f levels of La, so the transitions from or to them are unreliable.", "The lowest plasmon is taken as the first energy at which ε₁ rises through zero with an ε₂ under 2, or under 5 if that zero is sharp. The strongest peak of energy loss can lie far higher. Over 8 eV ε₁ often grazes zero, so the plasmon can be many eV wide, and another zero could have counted. Its energy hasn't been tested against measurement."], "caution": "The crystal's structure or ground state is in some doubt; see the notes after the results.", "structure": {"cell": {"a": 6.66, "b": 4.444, "c": 8.744, "beta": 86.47}, "sites": [["La", "2m", 0.2298, 0, 0.6422], ["La", "2m", 0.2899, 0, 0.1531], ["Ni", "2n", 0.4914, 0.5, 0.369], ["Ga", "1b", 0, 0.5, 0], ["Ga", "2n", 0.1344, 0.5, 0.3892], ["Ga", "2n", 0.3639, 0.5, 0.8887]], "relaxed_in": "r²SCAN", "starting_structure": "a guess, made by putting other elements into a known structure and scaling its cell"}, "values": {"unscreened_plasma_energy_of_free_electrons_eV": 2.4, "least_unscreened_plasma_energy_over_polarisations_eV": 2.22, "polarisation_of_plasmon_and_onset": "in the direction in which the crystal conducts best", "lowest_plasmon_eV": 12.53, "interband_onset_eV": null, "reflectance_percent": {"450 nm": 54, "550 nm": 57, "633 nm": 56, "650 nm": 56}, "permittivity_at_633_nm": {"ε1": -1.2, "ε2": 22}, "interband_ε2": {"0.5 eV": 77, "0.75 eV": 51, "1 eV": 36, "1.25 eV": 28, "1.5 eV": 25, "2 eV": 22, "3 eV": 11, "5 eV": 6.9}, "plasmonic_quality_−ε1/ε2_at_633_nm": 0.06, "colour_CIELAB": {"L*": 80, "a*": -2, "b*": 2, "C*": 3}, "sunlight_absorbed_by_an_opaque_piece_percent": 41, "daylight_through_a_10_nm_film_percent": 22, "width_of_hyperbolic_range_eV": 0.0, "absorption_of_a_small_sphere_in_water_um2_per_um3": {"400 to 700 nm": 17, "700 to 1350 nm": 5.4}, "mean_interband_ε2_from_800_to_2500_nm": 41}, "ground_state": {"method": "r²SCAN", "program": "dft", "energy_above_hull_meV_per_atom": 163, "magnetic_order": "none"}, "notes_on_the_results": {"notes": ["The free electrons' plasma energy is 2.40 eV (2.5 at 6° from c, 2.5 nearly perpendicular to the bc plane and 2.2 along b). The plasmon is given for light polarised in the direction in which the crystal conducts best. With the transitions between bands, the lowest plasmon lies at 12.53 eV, where that polarisation's ε₁ rises through zero and ε₂, with the free electrons' part, is 0.45.", "For light polarised in the direction in which the crystal conducts best, the ε₂ of the transitions between bands is already over 1 at 0.3 eV, the lowest energy that is looked at, so no onset is given. A clear window, in which it stays under 1 just above the plasmon, is looked for only where the plasmon lies under 5 eV.", "At 633 nm, by axis, ε is −3.5 + 17i at 13° from c, −0.49 + 31i at 16° from a and 0.31 + 18i along b. Depending on the polarisation, the reflectance runs from 51 to 61%, a contrast of 9 points by the unrounded values.", "The absorption of a small sphere of it in water has no strong, clear peak between 0.5 and 5 eV, but rises to 75 μm² per μm³ by 5 eV. The sphere's plasmon needs ε₁ near −3.5 and a small ε₂.", "From 3.27 eV to 4.48 eV, ε₁ is negative for one polarisation and positive for another, and that is the widest of several such stretches. But to count as hyperbolic it has to be larger in size than ε₂ in both, and no such range is 0.05 eV wide. Within that stretch it comes nearest at 4.12 eV, where ε is −5.0 + 7.1i nearly perpendicular to the bc plane and 1.4 + 8.4i along b.", "The remaining notes are on the crystal's structure and ground state.", "The crystal's relaxation moved far from the starting structure."]}, "run_times": {"this_property": ["r²SCAN single point with independent-particle optics (11 atoms, 240 k-points, 120-point k-mesh for the optics, 206 bands, k·p interpolation between the k-points): 51 s on 16 vCPUs (AMD EPYC)."]}}